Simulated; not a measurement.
{"formula": "V3Co20B6", "space_group": "Fm-3m", "property": "surface energy and work function", "of": {"face": "(1 0 0)", "terminations": ["B, with 4 Co at 1.04 Å beneath it as cut", "B, with 2 V at 0.23 Å and 4 Co at 1.04 Å beneath it as cut"]}, "method": {"name": "r²SCAN on a slab", "program": "dft", "known_error": "In our r²SCAN tests on four faces of Fe and Ni, work functions were 0.25 to 1.0 eV too low, and Fe's mean surface energy matched measurement; other magnets' are untested."}, "notes": ["The slab was started in the crystal's magnetic order, and no other was tried at the face.", "The surface stress is rough: in our test on one face of a metal, it went from 0.8 to 1.9 N/m with the mesh and the thickness.", "The moments are sizes, for each element's outermost atoms, however deep those lie. Each is within a sphere whose radius is about 0.4 of its atom's shortest bond, so a change in that bond at the face changes the value by that alone.", "The cut isn't flat, but goes round some atoms.", "The cut breaks 37.2 Co–Co (2.30 to 2.55 Å), 29.7 V–Co (2.34 to 2.84 Å) and 14.9 Co–B (2.08 Å) bonds per nm², for the two new faces together.", "The slab's two sides differ, so its energy and stress are their means, and any pair of numbers is in the order of the terminations.", "The slab is bare and stoichiometric. A learned potential (PET-OMat) chose its cut and starting positions, from which r²SCAN relaxed it, with its middle held. A reconstruction may have been missed, and no other thickness was tried.", "The remaining notes are on the crystal's structure and ground state.", "r²SCAN puts the magnetic metals Cr, Fe and Co too low in energy beside many of their compounds, so one that has been made can seem unstable, most of all where that element is among its competing phases.", "r²SCAN can give a metal moments that are too large, or that the real one lacks, and can choose the wrong order."], "values": {"mean_surface_energy_J_per_m2": 2.91, "work_function_eV": [4.88, 4.22], "mean_tensile_surface_stress_averaged_over_directions_N_per_m": 1.6, "outer_atoms_move_out_from_slab_middle_A": [{"B": -0.32}, {"B": -0.39}], "moment_within_spheres_of_topmost_atoms_μB": [{"Co": 1.46, "V": 0.74}, {"Co": 1.24, "V": 1.68}], "their_moment_within_spheres_in_the_crystal_μB": [{"Co": 1.48, "V": 0.85}, {"Co": 1.48, "V": 0.79}]}, "structure": {"cell": {"a": 10.376}, "sites": [["V", "4a", 0, 0, 0], ["V", "8c", 0.25, 0.25, 0.25], ["Co", "32f", 0.3804, 0.3804, 0.3804], ["Co", "48h", 0, 0.1717, 0.1717], ["B", "24e", 0.2723, 0, 0]], "relaxed_in": "r²SCAN", "starting_structure": "a calculated one from the Materials Project", "slab": {"atoms": 58, "thickness_A": 10.4, "surface_cell": {"a": 7.34, "b": 7.34, "gamma": 90.0}}}, "ground_state": {"method": "r²SCAN", "program": "dft", "energy_above_hull_meV_per_atom": 66, "magnetic_order": "ferrimagnetic"}, "notes_on_the_results": {"notes": ["Another cut of this face gives 2.9 J/m², as the mean of its two sides.", "Another cut of this face gives 2.95 J/m²."]}, "run_times": {"this_property": ["The learned potential PET-OMat, first guess at the structure, which DFT may not use (29 atoms): 9 s on 4 vCPUs (AMD EPYC).", "The learned potential PET-OMat, screening and relaxations of candidate slabs, 3 runs (at most 96 atoms): from 33 s (1 face) to 54 s (3 faces) on 16 vCPUs (AMD EPYC), summing to 2.1 min.", "r²SCAN relaxation in a fixed cell, 2 runs (58 atoms, 25 k-points, spin-polarised, cell with vacuum): 87 s (6 steps) and 2.8 min (14 steps) on 16 vCPUs (AMD EPYC).", "r²SCAN relaxation in a fixed cell (87 atoms, 20 k-points, spin-polarised, cell with vacuum, 7 steps): 15 s on one H100 GPU.", "r²SCAN single point, 3 runs (spin-polarised): from 91 s (58 atoms, 64 k-points, cell with vacuum) to 7.0 min (87 atoms, 48 k-points, cell with vacuum) on 16 vCPUs, summing to 11 min.", "r²SCAN single point, 3 runs (spin-polarised): from 7 s (58 atoms, 64 k-points, cell with vacuum) to 9 s (29 atoms, 832 k-points) on one H100 GPU, summing to 23 s.", "r²SCAN relaxation in a fixed cell, 2 runs (58 atoms, 25 k-points, spin-polarised, cell with vacuum, 6 steps): 2.6 to 3.6 min each on 16 vCPUs (Intel Xeon).", "r²SCAN single point, 2 runs (58 atoms, 64 k-points, spin-polarised, cell with vacuum): 4.4 to 4.5 min each on 16 vCPUs (Intel Xeon).", "Together these used 8.5 vCPU-hours and 38 s of an H100.", "These runs were for 5 cuts of its faces together."]}}